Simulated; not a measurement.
{"formula": "Cs2ZnSnCl6", "space_group": "Fm-3m", "property": "effective masses", "method": {"name": "r²SCAN+rVV10 without spin–orbit coupling or phonons, as the bare bands' conductivity masses, averaged over each edge's carriers at 300 K", "program": "The DFT code and BoltzTraP2 26.3.1", "known_error": "In our tests against HSE06 with spin–orbit coupling, r²SCAN's mean masses were 8% off for the electrons of 12 semiconductors and 13% off for the holes of nine, which were mostly too light."}, "notes": ["The distance to the next band is the least at one k-point, among the states within 0.1 eV of the edge.", "Spin–orbit coupling on its heavy atoms can change the masses markedly.", "The remaining notes are on the crystal's structure and ground state.", "The gap of a halide in r²SCAN+rVV10 is typically 25 to 35% too narrow, by our tests."], "structure": {"cell": {"a": 10.466}, "sites": [["Cs", "8c", 0.25, 0.25, 0.25], ["Zn", "4a", 0, 0, 0], ["Sn", "4b", 0.5, 0.5, 0.5], ["Cl", "24e", 0.2349, 0, 0]], "relaxed_in": "r²SCAN+rVV10", "starting_structure": "a calculated one from the Alexandria database"}, "values": {"electron_mass_mₑ": 0.33, "electron_density_of_states_mass_mₑ": 0.83, "effective_density_of_conduction_states_at_300_K_per_cm3": 1.9e+19, "conduction_bottom_at": "L", "distance_to_the_next_conduction_band_eV": 2.27, "hole_mass_mₑ": 0.65, "hole_density_of_states_mass_mₑ": 2.4, "effective_density_of_valence_states_at_300_K_per_cm3": 9.3e+19, "valence_top_at": "X", "distance_to_the_next_valence_band_eV": 1.65}, "ground_state": {"method": "r²SCAN+rVV10", "program": "dft", "energy_above_hull_meV_per_atom": 28, "magnetic_order": "none"}, "run_times": {"this_property": ["r²SCAN+rVV10 single point with band energies (10 atoms, 3×3×3 k-mesh, bands at 16 k-points): 10 s on 4 vCPUs (Intel Xeon).", "r²SCAN+rVV10 single point with band energies, 5 runs (10 atoms, 3×3×3 k-mesh): from 9 s (bands at 80 k-points) to 18 s (bands at 320 k-points) on 16 vCPUs (Intel Xeon), summing to 67 s.", "BoltzTraP2, band interpolation and Boltzmann transport (10 atoms, 2 bands, 441 irreducible k-points): 8 s on 4 vCPUs (AMD EPYC).", "Together these used 19 vCPU-minutes."]}}